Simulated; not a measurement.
{"formula": "In2O3", "crystal": "In2O3", "space_group": "Ia-3", "property": "how much a point defect lowers the lattice thermal conductivity", "of": {"defect": "As on O's site", "site": "48e (0.0954, 0.1402, 0.6321)", "charge": 5, "unpaired_electrons": 0, "masses_amu": {"As": 74.9, "O": 16.0}, "1e20_per_cm3_as_percent_of_the_atoms": 0.13}, "method": {"programs": "VASP 6.6.1, with our own scripts for the relaxations and force constants", "steps": ["The defect's spin and starting structure were taken from a separate search of ours in VASP, among several structures. By that search's energies in r²SCAN, set against HSE06's band edges, this is its stable charge for Fermi levels from 0.38 to 1.41 eV above the valence-band top, in a gap of 2.61 eV.", "The aim was to relax it in r²SCAN in supercells of 80 and 160 sites, and in HSE06 and PBEsol in 80, in a uniform background charge, and to take its force constants from moving the nearby atoms by ±0.02 Å, for its scattering of phonons. The runs have a cutoff of 420 eV and one k-point, away from Γ."], "sites_in_the_supercells": {"small": 80, "large": 160}}, "no_result": "Its force constants in r²SCAN, in the large supercell, leave one distortion unstable, but relaxing along that gained under 1 meV. So either its well is too flat for these force constants to resolve, or the single k-point has softened it, and no harmonic scattering rates can be given.", "structure": {"host": {"cell_in_Å": {"r²SCAN": {"a": 10.176}, "HSE06": {"a": 10.151}, "PBEsol": {"a": 10.17}}, "sites_in_r²SCAN": [["In", "8a", 0.0, 0.0, 0.0], ["In", "24d", 0.2838, 0.0, 0.25], ["O", "48e", 0.0954, 0.1402, 0.6321]], "starting_structure": "a measured one from the Crystallography Open Database"}}, "notes": ["VASP prints its BRMIX warning once in a charged cell's first, rough run, since that starts from neutral atoms' density. That one is harmless."], "run_times": ["r²SCAN relaxation in VASP, 2 runs (80 atoms): 215 to 1,539 s each on 16 vCPUs (AMD EPYC).", "r²SCAN force constants in VASP, 10 runs (80 atoms): 1,261 to 3,143 s each on 16 vCPUs (AMD EPYC, Intel Xeon).", "the change in the force constants, and the supercell's stability, 4 runs: 2 to 3 s each on 4 vCPUs (AMD EPYC, Intel Xeon).", "r²SCAN relaxation in VASP, 5 runs (160 atoms): 1,573 to 2,337 s each on 32 vCPUs (AMD EPYC, Intel Xeon).", "r²SCAN force constants in VASP, 20 runs (160 atoms): 1,923 to 8,148 s each on 32 vCPUs (AMD EPYC, Intel Xeon).", "HSE06 relaxation in VASP, 3 runs (80 atoms): 335 to 2,810 s each on 32 vCPUs (AMD EPYC).", "HSE06 force constants in VASP, 24 runs (80 atoms): 1,389 to 2,759 s each on 32 vCPUs (AMD EPYC, Intel Xeon).", "PBEsol relaxation in VASP (80 atoms): 614 s on 16 vCPUs (Intel Xeon).", "PBEsol force constants in VASP, 3 runs (80 atoms): 2,324 to 2,456 s each on 16 vCPUs (AMD EPYC, Intel Xeon)."]}